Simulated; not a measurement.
{"formula": "BaBi2B4O10", "space_group": "P2_1/c", "property": "point defect", "of": {"defect": "O vacancy", "site": ["O", "4e", 0.4385, 0.124, 0.4054]}, "method": {"name": "DD-RSH-CAM supercell at one k-point, with the atoms held where r²SCAN left them after a search in PBEsol, and corrected for its size", "program": "VASP 6.6.1, with our DFT code for the band gap and the permittivities, and pydefect 0.10.1 for the correction", "known_error": "Seven anion vacancies' levels were 0.2 eV from measured ones on average."}, "notes": ["The remaining notes are on the crystal's structure and ground state.", "With spin–orbit coupling a gap in r²SCAN is usually too narrow, so it needn't be nearer the real one than the gap without."], "caution": "Some of these results are doubtful; see the notes after them.", "structure": {"cell": {"a": 10.173, "b": 6.392, "c": 12.491, "beta": 102.99}, "sites": [["Ba", "4e", 0.1276, 0.0936, 0.3765], ["Bi", "4e", 0.273, 0.6493, 0.6283], ["Bi", "4e", 0.4834, 0.178, 0.6169], ["B", "4e", 0.0063, 0.1094, 0.1048], ["B", "4e", 0.1971, 0.1292, 0.659], ["B", "4e", 0.2166, 0.5842, 0.3276], ["B", "4e", 0.3879, 0.2049, 0.8297], ["O", "4e", 0.0556, 0.5818, 0.6374], ["O", "4e", 0.0889, 0.2353, 0.5766], ["O", "4e", 0.1264, 0.6641, 0.3996], ["O", "4e", 0.1323, 0.0083, 0.73], ["O", "4e", 0.2733, 0.5024, 0.0966], ["O", "4e", 0.2874, 0.7272, 0.7982], ["O", "4e", 0.2889, 0.2124, 0.2257], ["O", "4e", 0.313, 0.0653, 0.8885], ["O", "4e", 0.4385, 0.124, 0.4054], ["O", "4e", 0.4959, 0.0965, 0.7901]], "relaxed_in": "r²SCAN", "starting_structure": "a calculated one from the Materials Project"}, "values": {"host_band_gap_eV": 5.88, "stable_charges": [2, 1, 0], "further_charges_may_be_stable": true, "transition_levels": [{"charges": "+2/+1", "above_valence_band_eV": 3.38, "below_conduction_band_eV": 2.5}, {"charges": "+1/0", "above_valence_band_eV": 3.54, "below_conduction_band_eV": 2.34}]}, "ground_state": {"method": "r²SCAN", "program": "our DFT code", "energy_above_hull_meV_per_atom": 0, "magnetic_order": "none"}, "notes_on_the_results": {"notes": ["Charges from +2 to 0 were calculated, in a supercell of 136 atoms whose images lie 12.0 Å apart. There, at one mean-value k-point, away from Γ, VASP relaxed seven defect structures with PBEsol, and then, with r²SCAN, the best at each charge that the defect held. A relaxation stops, often at its first step in the second functional, once it is predicted to gain under 4 meV more in the first or 8 meV in the second, and that gain is counted. One that runs out of steps may have up to 50 meV left. The size correction (after Kumagai and Oba) uses a static permittivity of 11.1 to 16.0 by axis. Of three sites it is on the one that is lowest at a charge of +2, by 0.04 and 0.41 eV in PBEsol. Its other charges were started only there, and on another site its levels may differ. Of the ten sites that O has, only three were calculated.", "VASP then ran DD-RSH-CAM on three of the defect's structures and on the perfect cell, with the atoms held. Those are the states that were stable in r²SCAN or might become so, and the hybrid hasn't tested any other charge. The valence-band top is the perfect cell's highest level, moved by r²SCAN's step from its k-point to the true top, and the gap of 5.9 eV is DD-RSH-CAM's by our DFT code. These values leave out spin–orbit coupling, which narrows the ground state's gap by 0.41 eV. DD-RSH-CAM's share of exact exchange falls from 100% at short range to 26% at long range, which is the inverse of the crystal's electronic permittivity, and is half way between at 0.3 Å.", "As the Fermi level rises through the gap, the defect's charge goes from +2 to +1, then 0. (+2/+1) lies 3.38 eV above the valence-band top and 2.50 eV below the conduction-band bottom. (+1/0) lies 3.54 eV above the valence-band top and 2.34 eV below the conduction-band bottom. No negative state was found to be stable in the gap.", "Counting from the valence-band top, the study from r²SCAN's energies, in HSE06's gap of 4.7 eV, has (+2/+1) at 2.63 eV; (+1/0) at 2.80 eV. That puts (+2/+1) 2.07 eV and (+1/0) 1.90 eV below HSE06's conduction-band bottom.", "At a charge of +2, its nearest B (at first 1.46 Å away) moves about 0.45 Å outwards. At a charge of +1, with one unpaired electron and 76% of the atoms' spin on one Bi, its nearest B (at first 1.46 Å away) moves about 0.45 Å outwards. At a charge of 0, its nearest B (at first 1.46 Å away) moves about 0.35 Å outwards.", "No run was made at a negative charge, since the search stops where PBEsol shows no level of the defect's own for more electrons, so such a state isn't ruled out.", "The charge +1 is stable by only 0.08 eV, which is within this method's error, so it may not be stable at all. In our tests on nine oxides of Zn, Cd or main-group metals, DD-RSH-CAM's gap was always wider than the measured one, by 0.7 eV on average. So this gap may be too wide, and levels may lie nearer one edge or both than is given.", "The remaining notes are on the crystal's structure and ground state.", "The ground state's band edges weren't searched for again with spin–orbit coupling, so its gap with that may be too wide.", "Without spin–orbit coupling, a wide gap in r²SCAN of an oxide of Bi is typically within about 10% of the measured edge of absorption."]}, "run_times": {"this_property": ["Our DFT code, r²SCAN DFPT permittivity and Born charges with their ground state (68 atoms, 18 k-points, further k-points of its own for the field's response): 6 s on one H100 GPU.", "Our DFT code, RPA@r²SCAN dielectric matrix at one q-point with its ground state (68 atoms, 2 k-points, 3,302 empty bands, 100 eV screening cutoff): 6.2 min on 16 vCPUs (AMD EPYC).", "Our DFT code, DD-RSH-CAM single point (68 atoms, 12 k-points): 6.3 min on 32 vCPUs (AMD EPYC).", "Our DFT code, DD-RSH-CAM's screened stand-in single point with band energies (68 atoms, 12 k-points, bands at 2 k-points): 6.2 min on 32 vCPUs (AMD EPYC).", "Our DFT code, r²SCAN single point (68 atoms, 18 k-points): 20 s on 16 vCPUs (AMD EPYC).", "Our DFT code, HSE06 single point with band energies (68 atoms, 12 k-points, bands at 2 k-points): 6.1 min on 32 vCPUs (AMD EPYC).", "Our DFT code, r²SCAN single point with band energies (68 atoms, 30 k-points, bands at 4 k-points): 18 s on 16 vCPUs (AMD EPYC).", "Our DFT code, r²SCAN DFPT Γ-point phonons, permittivity and Born charges with their ground state (68 atoms, 18 k-points, further k-points of its own for the field's response): 7.0 min on 16 vCPUs (AMD EPYC).", "pydefect, finite-size charge corrections, 10 runs: 2 to 5 s each on 4 vCPUs (AMD EPYC), summing to 36 s.", "Its runs, timed or not, include those on the perfect crystal, and the semilocal search for the defect's structures."]}}